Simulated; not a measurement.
{"formula": "Cs3As", "space_group": "P6_3cm", "property": "the gap and the moments in a hybrid functional", "method": {"name": "a hybrid functional, starting from the crystal as relaxed in r²SCAN+rVV10", "program": "dft", "settings": {"hybrid": "r2SCANh"}, "run_in": "r²SCANh", "as_run": ["The DFT code calculated the crystal as relaxed in r²SCAN+rVV10, with no atom moved, in r²SCANh, which has 10% exact exchange at every range, with the rest of exchange and correlation from r²SCAN."], "in_general": "Bands and any moments are made self-consistent in the hybrid from the ground state's magnetic order, with atoms held and without spin–orbit coupling. The less a crystal screens, the more exact exchange it needs. In our tests against 125 nonmagnetic solids' measured gaps, HSE06 was mostly nearer where PBE0 gave under 5 eV, which averaged 0.5 too wide. PBE0 was nearer above. Beyond 6.5 eV both fell short. The DFT code gives the levels and the moments, and our own scripts find the band edges among them."}, "notes": ["The DFT code calculated the crystal as relaxed in r²SCAN+rVV10, with no atom moved, in r²SCANh, which has 10% exact exchange at every range, with the rest of exchange and correlation from r²SCAN."], "values": {"band_gap_by_r²SCANh_in_eV": 0.82}, "structure": {"cell": {"a": 10.652, "c": 11.097}, "sites": [["Cs", "2a", 0, 0, 0], ["Cs", "4b", "1/3", "2/3", 0.1554], ["Cs", "6c", 0.29, 0, 0.2556], ["Cs", "6c", 0.3705, 0, 0.926], ["As", "6c", 0.3271, 0, 0.5894]], "relaxed_in": "r²SCAN+rVV10", "starting_structure": "a measured one from the Crystallography Open Database"}, "notes_on_the_results": {"notes": ["Band gap (r²SCANh): 0.82 eV, indirect, from a point near k = (0.25, 0, 0) to Γ. At their nearest, the two edges' k-points lie 0.17 Å⁻¹ apart. The least direct gap is 0.85 eV, at Γ. r²SCAN+rVV10's own gap is 0.39 eV, and its least direct gap is 0.40 eV. Here k is in the reciprocal axes of the conventional cell."]}, "run_times": {"this_calculation": ["r²SCANh single point (24 atoms, 2×2×2 k-mesh): 16 s on 32 vCPUs (AMD EPYC).", "r²SCANh single point with band energies (24 atoms, 2×2×2 k-mesh, bands at 4 k-points): 47 s on 32 vCPUs (AMD EPYC).", "Together these used 34 vCPU-minutes."]}}